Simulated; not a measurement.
{"formula": "CsTl2LaBr6", "space_group": "R3", "property": "relaxed structure and formation energy", "method": {"name": "r²SCAN+rVV10", "program": "our DFT code"}, "notes": ["A learned potential took the relaxation's first steps, and DFT finished it. No distortion of lower symmetry was looked for, except any that an order of spins or orbitals brings, so the crystal may be unstable against one.", "The values with spin–orbit coupling rest on a further run, with no atom moved. All the others leave it out. In our tests on six compounds, our DFT code and VASP differed by 0.01 eV per atom on average in the coupling's effect on the formation energy.", "The hull is built from a list of measured and predicted phases of these elements, in the same method. Most of those were relaxed by a learned potential and then loosely by DFT, which in a few left the potential's cell as it was.", "Without spin–orbit coupling, which lowers free atoms of Tl, Pb, Bi and Po, the cohesive energy is too high.", "A label such as Tl1 counts that element's sites, in the structure's order.", "Our list of phases has no other structure of this formula, so none was compared.", "Without spin–orbit coupling, the gap in r²SCAN+rVV10 of a halide of Tl or Pb is typically about 10% too narrow.", "With spin–orbit coupling a gap in r²SCAN+rVV10 is usually too narrow, so it needn't be nearer the real one than the gap without."], "caution": "Some of these results are doubtful; see the notes after them.", "structure": {"cell": {"a": 8.372, "c": 20.338}, "sites": [["Cs", "3a", 0, 0, 0], ["Tl", "3a", 0, 0, 0.2158], ["Tl", "3a", 0, 0, 0.7398], ["La", "3a", 0, 0, 0.5276], ["Br", "9b", 0.0543, 0.7056, 0.1198], ["Br", "9b", 0.0905, 0.3781, 0.2893]], "relaxed_in": "r²SCAN+rVV10", "before_relaxation": {"source": "a calculated one from the Alexandria database", "space_group": "R3", "cell": {"a": 8.404, "c": 22.131}, "sites": [["Cs", "3a", 0, 0, 0], ["Tl", "3a", 0, 0, 0.2017], ["Tl", "3a", 0, 0, 0.7147], ["La", "3a", 0, 0, 0.5152], ["Br", "9b", 0.0446, 0.6889, 0.1126], ["Br", "9b", 0.0787, 0.3816, 0.2688]]}}, "values": {"formation_energy_eV_per_atom": -1.656, "energy_above_hull_meV_per_atom": 84, "cohesive_energy_eV_per_atom": 3.52, "band_gap_eV": 3.74, "gap_is_direct": false, "least_direct_gap_eV": 3.78, "density_g_per_cm3": 4.68, "volume_Å3_per_atom": 41.15, "magnetic_order": "none", "formation_energy_with_spin_orbit_eV_per_atom": -1.62, "band_gap_with_spin_orbit_eV": 3.55, "least_direct_gap_with_spin_orbit_eV": 3.66, "dimensions_of_bonding": 3, "is_polar": true, "nearest_neighbours_Å": {"La–Br": 2.93, "Tl–Br": 3.23, "Cs–Br": 3.49}, "neighbours": {"Cs": "6 Br (3 at 3.49 and 3 at 3.65 Å) [CsBr₆ octahedron, angles 77 to 114°]", "Tl1": "6 Br (3 at 3.23 and 3 at 3.35 Å) [TlBr₆ octahedron, angles 73 to 100°]", "Tl2": "6 Br (3 at 3.28 and 3 at 3.32 Å)", "La": "6 Br (3 at 2.93 and 3 at 2.97 Å) [LaBr₆ octahedron, angles 82 to 100°]", "Br1": "1 La at 2.93 Å, 2 Tl at 3.32 and 3.35 Å and 1 Cs at 3.65 Å", "Br2": "1 La at 2.97 Å, 2 Tl at 3.23 and 3.28 Å and 1 Cs at 3.49 Å"}, "lowest_mixture_of_other_formulas": [{"formula": "Cs2LaBr5", "space_group": "Pnma", "share_of_atoms": 0.4, "formation_energy_eV_per_atom": -2.219, "structure_is_from": "the Materials Project"}, {"formula": "Tl2LaBr5", "space_group": "Pnma", "share_of_atoms": 0.4, "formation_energy_eV_per_atom": -1.655, "structure_is_from": "Alexandria"}, {"formula": "TlBr", "space_group": "Pm-3m", "share_of_atoms": 0.2, "formation_energy_eV_per_atom": -0.954, "structure_is_from": "the Materials Project"}], "energy_above_that_mixture_meV_per_atom": 84}, "notes_on_the_results": {"notes": ["The crystal's relaxation moved far from the starting structure.", "Through its 6 Br, Tl1 shares edges with 3 La, and corners with 6 Tl (Tl–Br–Tl 115 to 145°). Through its 6 Br, Tl2 shares a face with 1 La, and corners with 6 Tl (Tl–Br–Tl 115 to 145°) and 3 La. Through its 6 Br, La shares a face with 1 Tl, edges with 3 Tl, and corners with 3 Tl. That count leaves out Cs.", "The formation energy is relative to bcc Cs, hcp Tl, double hcp La and solid Br₂.", "No moments survive from a start with parallel spins.", "The band gap is indirect, from Γ to a point near k = (0.47, −0.27, 1.33). The least direct gap lies at Γ. Here k is in the reciprocal axes of the conventional cell."], "on_the_method": {"known_error": "On compounds with a large volume per atom in our tests, it missed measured formation enthalpies by 0.06 eV per atom and volumes by 1.7% on average. Its competing phases and elements may have used any of our builds. Put on one zero, their energies agreed within 0.13 meV per atom in nine of ten, but about one magnetic run in fifty ended in another state."}}, "run_times": {"relaxation_and_ground_state": ["The learned potential PET-MAD, first guess at the structure, which DFT may not use (10 atoms): 13 s on 4 vCPUs (Intel Xeon).", "Our DFT code, r²SCAN+rVV10 single point, 2 runs (10 atoms): 15 s (16 k-points) and 17 s (3×3×3 k-mesh, spin-polarised) on 4 vCPUs (Intel Xeon).", "Our DFT code, r²SCAN+rVV10 relaxation, 2 runs (10 atoms): 12 s (3×3×3 k-mesh, 9 steps) and 12 s (98 k-points, 2 steps) on 16 vCPUs (Intel Xeon).", "Our DFT code, r²SCAN+rVV10 single point with band energies (10 atoms, 3×3×3 k-mesh, bands at 44 k-points): 11 s on 16 vCPUs (Intel Xeon).", "Our DFT code, r²SCAN+rVV10 single point with band energies (10 atoms, 3×3×3 k-mesh, bands at 18 k-points): 31 s on 4 vCPUs (Intel Xeon).", "Our DFT code, r²SCAN+rVV10+SOC single point with band energies, 2 runs (10 atoms, 16 k-points): 9 s (bands at 10 k-points) and 14 s (with a search for the band edges over many further k-points) on 16 vCPUs (Intel Xeon).", "Together these used 21 vCPU-minutes."]}}